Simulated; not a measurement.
{"formula": "Ag2Ta4O11", "space_group": "R-3c", "property": "point defect", "of": {"defect": "Ag vacancy"}, "method": {"name": "r²SCAN supercell at one k-point, searched from several starting structures in PBEsol, corrected for its size, and set against HSE06's band edges", "program": "VASP 6.6.1, with our DFT code for the band edges and the permittivity, and pydefect 0.10.1 for the correction"}, "notes": ["Charges from +1 to −1 were calculated, in a supercell of 102 atoms whose images lie 10.8 Å apart. There, at one mean-value k-point, away from Γ, VASP relaxed eight defect structures with PBEsol, and then, with r²SCAN, the best at each charge that the defect held. A relaxation stops, often at its first step in the second functional, once it is predicted to gain under 4 meV more in the first or 8 meV in the second, and that gain is counted. One that runs out of steps may have up to 50 meV left. The size correction (after Kumagai and Oba) uses a static permittivity of 59 to 107 by axis.", "Only the nearest neighbours are listed, so longer bonds may be left out. In such a compound of Ta, HSE06's gap may be too wide as well as too narrow, and the levels' depths err with it. The edges' error also passes into the formation energies of charged states, and of those with a shallow or localised carrier.", "The remaining notes are on the crystal's structure and ground state.", "r²SCAN puts Cu's and Ag's filled d levels too high, so such a compound's gap is typically 0.8 to 1.5 eV too narrow, and can close."], "caution": "Some of these results are doubtful; see the notes after them.", "values": {"host_band_gap_eV": 4.13, "stable_charges": [-1], "further_charges_may_be_stable": true, "transition_levels": [], "formation_energy_with_fermi_level_at_valence_band_top_eV": {"-1": 2.02}, "formation_energy_with_fermi_level_in_mid_gap_eV": -0.05, "growth_for_these_energies": {"chemical_potentials_from_elements_at_0_K_eV": {"Ag": 0.0}, "in_equilibrium_with": ["elemental Ag", "solid Ta₂O₅ (structure by analogy)"]}}, "structure": {"cell": {"a": 6.213, "c": 36.957}, "sites": [["Ag", "12c", 0, 0, 0.1707], ["Ta", "6b", 0, 0, 0], ["Ta", "18e", 0.3635, 0, 0.25], ["O", "12c", 0, 0, 0.0932], ["O", "18e", 0.752, 0, 0.25], ["O", "36f", 0.0347, 0.2768, 0.531]], "relaxed_in": "r²SCAN", "starting_structure": "a calculated one from the Materials Project"}, "ground_state": {"method": "r²SCAN", "program": "our DFT code", "energy_above_hull_meV_per_atom": 0, "magnetic_order": "none"}, "notes_on_the_results": {"notes": ["Aligned by the mean electrostatic potential, HSE06's valence-band top lies 0.83 eV below r²SCAN's, and its conduction-band bottom 0.47 eV above r²SCAN's, whose gap is 2.83 eV with the supercell's settings. These values leave out spin–orbit coupling, which narrows the ground state's gap by 0.04 eV. Unless it is said below, a deep level stays put while those edges move, so its depth changes by that edge's shift.", "It isn't known whether the defect can turn positive.", "At a charge of −1, its 7 nearest O (at first 2.55 to 2.86 Å away) move about 0.05 Å outwards. At a charge of 0 the defect has the localised hole. 66% of its orbital is on one Ag, with 19% in all on two O nearby. The Ag's 6 bonds to O, of 2.52 to 2.70 Å, change by between −0.36 and +0.18 Å. The Ag moves 0.29 Å relative to those neighbours.", "At a charge of +1 it or the atoms near it can rearrange, but the best such structure that was found misses being stable by 0.76 eV where it comes nearest: one O atom nearby moves 1.0 Å, and then has 1 O at 1.49 Å.", "By these energies the crystal can't form from O₂ at 1000 K and 1 bar (−1.10 eV for O), so the growth that needs the least of that gas is taken, whether or not it is the best.", "The following capture's numbers are only for information, and aren't settled, since the energy of one of its two charges isn't. At a charge of 0 the defect can capture an electron from the conduction-band bottom, which frees 3.31 eV. The atoms then move, by 4.4 amu^½ Å in mass-weighted distance, and give 0.91 eV to phonons, so the emission peaks at 2.40 eV. Of that relaxation, 0.27 eV is the correction for the cell's size, mostly for the ions' polarisation beyond it. The motion and its forces are only those within the cell. By the forces that set off that motion, the phonons' mean energy is 55 meV, and so the Huang–Rhys factor is 17. That makes the band 0.53 eV wide at half its height in the cold, and 0.59 eV at 300 K. The two states' parabolas cross 1.6 eV up, which is the classical barrier to capture without light. Any error in HSE06's gap passes into these energies.", "With the Fermi level at the valence-band top, Ta on Ag's site and a distant vacancy of Ta together cost 2.8 eV less, so there this vacancy may turn into such a pair. A hole traps itself beside it by 0.81 eV, and in the perfect crystal by 0.73 eV, so the defect hardly binds it, and the energy and levels at a charge of 0 aren't counted.", "These numbers aren't settled, and are only for information. With the Fermi level at the valence-band top, the formation energy came out at 1.97 eV at a charge of +1 and 1.20 eV at 0. A localised carrier's energy is from an orbital of the distorted cell without it, and moves with its band edge from r²SCAN to HSE06. Counted from the valence-band top, the runs put the level (0/−1) at 0.81 eV.", "With the Fermi level less than 2.11 eV below the conduction-band bottom its energy is below zero, so it would form until it had pushed the Fermi level back."], "on_the_method": {"known_error": "This sort of defect wasn't checked systematically, but donors' levels deeper than 0.1 eV were 0.4 eV from measured ones on average, and anion vacancies' 0.6 eV; formation energies were 0.5 eV off for Schottky and Frenkel pairs, nearly all in halides, and a like calculation of neutral oxygen vacancies was 0.8 eV off."}}, "run_times": {"this_property": ["Our DFT code, r²SCAN single point (34 atoms, 32 k-points): 22 s on 4 vCPUs (Intel Xeon Platinum 8259CL).", "Our DFT code, HSE06 single point with band energies (34 atoms, 32 k-points, bands at 2 k-points): 96 s on 16 vCPUs (AMD EPYC).", "Our DFT code, r²SCAN single point with band energies (34 atoms, 50 k-points, bands at 4 k-points): 31 s on 4 vCPUs (Intel Xeon Platinum 8124M).", "Our DFT code, r²SCAN DFPT Γ-point phonons, permittivity and Born charges with their ground state (34 atoms, 49 k-points, further k-points of its own for the field's response): 2.8 min on 16 vCPUs (AMD EPYC).", "pydefect, finite-size charge corrections, 14 runs: 2 to 3 s each on 4 vCPUs, summing to 31 s.", "Its runs, timed or not, include those on the perfect crystal, and any on an element, but not those behind its hull of competing phases."]}}